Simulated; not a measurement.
{"formula": "Ba5In4Te4S7", "space_group": "Imm2", "property": "relaxed structure and ground state", "method": {"name": "optB88-vdW", "program": "VASP 6.6.1", "in_general": "The crystal is relaxed with density functional theory in VASP, a plane-wave PAW code, using optB88-vdW, a nonlocal van der Waals functional, with spin. DFT starts from a learned potential's guess (PET-MAD or PET-OMat) where that lies near the starting structure, and from the starting structure too where the guess goes far. A few collinear magnetic orders are tried wherever a moment survives, and the relaxation keeps the starting symmetry unless such an order lowers it. All this is at 0 K, for perfectly ordered crystals, without zero-point energy, spin–orbit coupling or a Hubbard U. VASP gives the energies, forces and stresses, and our own optimiser moves the atoms and the cell, with the stress corrected for the finite cutoff.", "caveats": ["Spin–orbit coupling, which is left out, may narrow this gap. In our tests on 257 tellurides, pooled over methods from PBE and r²SCAN to hybrids and G₀W₀, it took 0.2 eV off the gap in the median, and up to 0.6."]}, "values": {"volume_Å3_per_atom": 32.0, "density_g_per_cm3": 4.88, "formation_energy_eV_per_atom": -1.414, "band_gap_eV": 1.15, "least_direct_gap_eV": 1.15, "magnetic_order": "none"}, "structure": {"cell": {"a": 4.407, "b": 39.285, "c": 7.394}, "sites": [["Ba", "2a", 0, 0, 0], ["Ba", "4d", 0, 0.1134, 0.1498], ["Ba", "4d", 0, 0.1842, 0.6496], ["In", "4d", 0, 0.3017, 0.6276], ["In", "4d", 0, 0.4458, 0.0075], ["Te", "4d", 0, 0.0898, 0.653], ["Te", "4d", 0, 0.2414, 0.0517], ["S", "2b", 0, 0.5, 0.1851], ["S", "4d", 0, 0.342, 0.8823], ["S", "4d", 0, 0.348, 0.3961], ["S", "4d", 0, 0.4475, 0.6701]], "relaxed_in": "optB88-vdW", "starting_structure": "a measured one from the Crystallography Open Database", "before_relaxation": {"space_group": "Imm2", "cell": {"a": 4.376, "b": 39.11, "c": 7.345}, "sites": [["Ba", "2a", 0, 0, 0], ["Ba", "4d", 0, 0.1141, 0.1521], ["Ba", "4d", 0, 0.1851, 0.652], ["In", "4d", 0, 0.3017, 0.6329], ["In", "4d", 0, 0.4457, 0.0138], ["Te", "4d", 0, 0.0891, 0.6554], ["Te", "4d", 0, 0.2405, 0.0737], ["S", "2b", 0, 0.5, 0.1836], ["S", "4d", 0, 0.3414, 0.8857], ["S", "4d", 0, 0.3464, 0.3995], ["S", "4d", 0, 0.4477, 0.6741]]}}, "measured": ["Measured at an unlisted temperature: a = 4.376 Å, b = 39.110 Å and c = 7.345 Å (Tan et al., Dalton Transactions, 2015; COD 7034476). The relaxed volume is 1.8% larger. In the measured cell, the relaxed fractional coordinates put every atom within 0.13 Å of its measured place."], "notes_on_the_results": {"notes": ["Relaxed Ba₅In₄Te₄S₇: space group Imm2, 20 atoms in the primitive cell, 32.00 Å³ per atom, 4.88 g/cm³", "Neighbours: Ba1 has 6 S (2 at 3.21 and 4 at 3.27 Å) and 2 Te at 4.36 Å. Ba2 has 6 S (2 at 3.26, 2 at 3.27 and 2 at 3.30 Å) and 2 Te at 3.79 and 3.83 Å. Ba3 has 4 S at 3.13 Å and 4 Te (1 at 3.71 and 3 at 3.73 Å). In1 has 2 S at 2.46 and 2.50 Å (93° apart) and 2 Te at 2.84 Å [InS₂Te₂, with angles of 93, 102, 107 and 122°]. In2 has 2 S at 2.50 Å (120° apart) and 2 Te at 2.82 Å [InS₂Te₂ tetrahedron, angles 103 to 120°]. Te1 has 2 In at 2.82 Å (103° apart) and 4 Ba (3 at 3.71 to 3.83 and 1 at 4.36 Å). Te2 has 2 In at 2.84 Å (102° apart) and 3 Ba at 3.73 Å. S1 has 2 In at 2.50 Å (117° apart) and 2 Ba at 3.21 Å. S2, S3 and S4 have 1 In at 2.46 to 2.50 Å and 4 Ba at 3.13 to 3.30 Å. The shortest Ba–In distance is 4.00 Å.", "Formation energy: −1.414 eV per atom, from bcc Ba (space group Im-3m), tetragonal In (space group I4/mmm), trigonal Te (space group P3_121) and orthorhombic S₈ (space group Fddd).", "Magnetism: no moments survive from a start with parallel spins.", "Band gap (optB88-vdW): 1.15 eV, direct, at Γ. The valence bands are as high at the zone-boundary point k = (0, 1, 0), to within 0.01 eV. Spin–orbit coupling, which is left out, may narrow this gap. In our tests on 257 tellurides, pooled over methods from PBE and r²SCAN to hybrids and G₀W₀, it took 0.2 eV off the gap in the median, and up to 0.6. Here k is in the reciprocal axes of the conventional cell."]}, "run_times": {"this_calculation": ["VASP, optB88-vdW single point, 2 runs (20 atoms): 1.9 min (15 k-points, spin-polarised, light settings) and 3.1 min (48 k-points) on 32 vCPUs (AMD EPYC).", "The learned potential PET-OMat, finite-difference Hessian to precondition DFT's relaxation (20 atoms): 10 s on 4 vCPUs (AMD EPYC).", "VASP, optB88-vdW relaxation (20 atoms, 15 k-points, 4 steps): 5.5 min on 32 vCPUs (AMD EPYC).", "VASP, optB88-vdW single point with band energies (20 atoms, 15 k-points, bands at 46 k-points): 5.6 min on 32 vCPUs (AMD EPYC).", "Together these used 8.6 vCPU-hours."]}}